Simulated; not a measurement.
{"formula": "Li3Al3SiO8", "space_group": "R-3m", "property": "spin–orbit splittings at the band edges", "method": {"name": "r²SCAN with spin–orbit coupling", "program": "dft", "known_error": "In our tests on 11 semiconductors with no atom heavier than tellurium, r²SCAN's split-off energies were typically 5% under the measured ones (in Carrier and Wei, arXiv:cond-mat/0403409), while its gaps are usually too narrow, and its spin splittings have had only one test against measurement (Sakano et al., arXiv:1205.3005)."}, "notes": ["The bands, and so the gap, were made self-consistent with spin–orbit coupling, with no atom moved.", "The crystal has an inversion, which with time reversal keeps every level twofold, so no band's spins are split.", "Coordinates of k are in the reciprocal axes of the conventional cell.", "The remaining notes are on the crystal's structure and ground state.", "The gap in r²SCAN is typically 20 to 30% too narrow, by our tests."], "structure": {"cell": {"a": 5.541, "c": 14.264}, "sites": [["Li", "9d", 0.5, 0, 0.5], ["Al", "9e", 0.5, 0, 0], ["Si", "3a", 0, 0, 0], ["O", "6c", 0, 0, 0.2634], ["O", "18h", 0.1571, 0.8429, 0.0684]], "relaxed_in": "r²SCAN", "starting_structure": "a calculated one from the Alexandria database"}, "values": {"r²SCAN_gap_without_the_coupling_eV": 7.21, "r²SCAN_gap_with_the_coupling_eV": 7.22, "valence_top_at": "near k = (0.21, 0.21, 0)", "conduction_bottom_at": "Γ", "valence_spin_splitting_meV": 0, "valence_spin_splitting_coefficient_α_eV_Å": 0, "conduction_spin_splitting_meV": 0, "conduction_spin_splitting_coefficient_α_eV_Å": 0}, "ground_state": {"method": "r²SCAN", "program": "dft", "energy_above_hull_meV_per_atom": 57, "magnetic_order": "none"}, "notes_on_the_results": {"notes": ["Without the coupling, neither edge is a threefold level that lies clear of the other bands, so no split-off energy is given."]}, "run_times": {"this_property": ["r²SCAN+SOC single point with band energies (15 atoms, 4×4×4 k-mesh, with a search for the band edges over many further k-points): 6 s on 16 vCPUs (Intel Xeon)."]}}